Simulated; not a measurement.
{"formula": "MoPd5Ag2", "space_group": "I4/mmm", "property": "magnetic moments under pressure", "method": {"name": "r²SCAN, from cells of slightly less and more volume with the shape and atoms relaxed, at 0 K", "program": "dft", "known_error": "In our tests of r²SCAN on three strongly magnetic metals, the net moment's fall with pressure was within 12% of the measured one in two of them, but three times too small in YFe₂, and in 29 crystals whose d ln m/d ln V was 1 or more, another meta-GGA found no magnetic order in half, and typically differed by a factor of two in the rest."}, "notes": ["The remaining notes are on the crystal's structure and ground state.", "r²SCAN can give a metal moments that are too large, or that the real one lacks, and can choose the wrong order."], "structure": {"cell": {"a": 3.967, "c": 15.731}, "sites": [["Mo", "2a", 0, 0, 0], ["Pd", "2b", 0, 0, 0.5], ["Pd", "8g", 0, 0.5, 0.118], ["Ag", "4e", 0, 0, 0.2523]], "relaxed_in": "r²SCAN", "starting_structure": "a calculated one from the Alexandria database"}, "values": {"log_moment_slope_with_log_volume": 3.25, "hydrostatic_bulk_modulus_GPa": 165}, "ground_state": {"method": "r²SCAN", "program": "dft", "energy_above_hull_meV_per_atom": 31, "magnetic_order": "antiferromagnetic"}, "notes_on_the_results": {"notes": ["With 2% less and more volume (steps of 0.02 in ln V), and the shape and atoms relaxed, in the same magnetic order, the pressure changes by +3.50 and −3.11 GPa, which is a bulk modulus of 165 GPa. Each 1% of volume changes a by 0.31% and c by 0.39%.", "The integral of the spin density's size, which is 0.16 μB per atom, changes by −6.43% when squeezed and by +6.57% when stretched, so d ln m/d ln V is 3.25."]}, "run_times": {"this_property": ["r²SCAN relaxation in a fixed cell, 8 runs (16 atoms, 420 k-points, spin-polarised): from 49 s (2 steps) to 2.3 min (3 steps) on 16 vCPUs (Intel Xeon), summing to 10 min."]}}